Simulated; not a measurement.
{"formula": "Cs2UAs2O9", "space_group": "Pmmn", "property": "orbital make-up of the electronic states", "method": {"name": "r²SCAN, with Löwdin's projections of the states", "program": "our DFT code", "known_error": "In our tests on 61 crystals, our DFT code and VASP agreed within 0.05 eV on a centre and 1 point on a share nine times in ten, but another choice of orbitals often changes a share by 10 to 60% of itself, and typically moves a centre by 0.1 eV, or by 0.3 for an early metal's d and 0.7 for a metal's p."}, "notes": ["Our DFT code projects the states on free atoms' orbitals, made orthogonal by Löwdin's method, and our own script averages over energy, so counts and shares are approximate.", "A shell's centre is the mean energy of the middle 80% of its filled states, over all its element's atoms, and its marks are the means around their 10% and 90% points. Its count includes its share of the bonds, so a formally empty shell has one too.", "What a shell has below the lowest energy that is counted, as in the 2s bands of N, O and F, is left out, so its count can be short.", "Energies are from the valence-band top, and states are counted down to −12 eV, or −17 for Cs 5p and As 4s. A shell may have gaps between its marks, so its centre is a mean and needn't be a level. Weight in a distant band can pull a mark far out, and the centre too.", "In reality the 5f states of U are much changed by spin–orbit coupling and by correlation, which are left out, so their figures are only a rough guide.", "The shares of the highest filled and the lowest empty state are means over any states that are degenerate with them. Those within 0.3 eV can differ, since a flatter band nearby can outweigh that state.", "The rest of the states lies in shells that aren't named, such as most elements' outer s, or in no orbital, as between the atoms. Most metals' empty p shells aren't projected on, so their neighbours' counts and shares take in part of that weight.", "The empty d shell of Cs isn't projected on, so the other atoms' shares take in part of that weight.", "The d shell of U is wide enough to take in part of the neighbours' states, so its weight in the filled states can be too high.", "These states are calculated without spin–orbit coupling, which would split Cs 5p.", "The remaining notes are on the crystal's structure and ground state.", "Where empty 5f levels set the gap, that in r²SCAN can be far narrower than a hybrid functional's, and we haven't tested it against measurement.", "With spin–orbit coupling a gap in r²SCAN is usually too narrow, so it needn't be nearer the real one than the gap without."], "caution": "The crystal's structure or ground state is in some doubt; see the notes after the results.", "structure": {"origin_choice": 2, "cell": {"a": 13.048, "b": 13.325, "c": 6.247}, "sites": [["Cs", "4e", 0.25, 0.0741, 0.4856], ["Cs", "4f", 0.5734, 0.25, 0.4924], ["U", "4c", 0, 0, 0], ["As", "4e", 0.25, 0.6293, 0.9999], ["As", "4f", 0.1263, 0.25, 0.9918], ["O", "2a", 0.25, 0.25, 0.1118], ["O", "2b", 0.25, 0.75, 0.119], ["O", "4e", 0.25, 0.633, 0.7383], ["O", "4f", 0.1312, 0.25, 0.7305], ["O", "8g", 0.0526, 0.0144, 0.7368], ["O", "8g", 0.0713, 0.149, 0.1093], ["O", "8g", 0.1453, 0.5791, 0.1183]], "relaxed_in": "r²SCAN", "starting_structure": "a measured one from the Crystallography Open Database"}, "values": {"filled_shells": {"Cs 5p": {"electrons_per_atom": 6.0, "centre_eV": -5.57, "lower_mark_eV": -5.8, "upper_mark_eV": -4.7}, "U 6d": {"electrons_per_atom": 1.7, "centre_eV": -2.99, "lower_mark_eV": -5.5, "upper_mark_eV": -1.7}, "U 5f": {"electrons_per_atom": 2.6, "centre_eV": -1.44, "lower_mark_eV": -3.4, "upper_mark_eV": -0.2}, "As 4s": {"electrons_per_atom": 0.5, "centre_eV": -8.13, "lower_mark_eV": -9.8, "upper_mark_eV": -5.8}, "As 4p": {"electrons_per_atom": 1.2, "centre_eV": -4.32, "lower_mark_eV": -6.5, "upper_mark_eV": -1.9}, "O 2p": {"electrons_per_atom": 4.8, "centre_eV": -2.04, "lower_mark_eV": -5.3, "upper_mark_eV": -0.4}}, "shares_within_0.3_eV_of_the_valence_band_top_percent": {"O 2p": 84, "U 5f": 10, "As 4p": 1, "the rest": 5}, "shares_within_0.3_eV_of_the_conduction_band_bottom_percent": {"U 5f": 97, "O 2p": 2, "the rest": 1}, "shares_of_the_highest_filled_state_percent": {"O 2p": 73, "U 5f": 19, "the rest": 7}, "shares_of_the_lowest_empty_state_percent": {"U 5f": 99}}, "ground_state": {"method": "r²SCAN", "program": "our DFT code", "energy_above_hull_meV_per_atom": 0, "magnetic_order": "none"}, "notes_on_the_results": {"notes": ["The highest energy at which Cs 5p holds most of the states is −5.38 eV, and the next band begins 0.05 eV above that.", "The remaining notes are on the crystal's structure and ground state.", "The ground state's band edges weren't searched for again with spin–orbit coupling, so its gap with that may be too wide."]}, "run_times": {"this_property": ["Our DFT code, r²SCAN single point with density of states (56 atoms, 36 k-points, 225-point k-mesh for the density of states): 3.5 min on 16 vCPUs (AMD EPYC)."]}}